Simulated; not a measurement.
{"formula": "Ag2IrCl2F4", "space_group": "P-1", "property": "refractive index and optical absorption", "method": {"name": "r²SCAN by independent particles, moved to HSE06's gap, without excitons, local fields, phonons or spin–orbit coupling", "program": "dft", "known_error": "We have no test on magnets, and in our tests on 54 other crystals with direct gaps over 1.2 eV, it missed the refractive index measured below the gap by 3% on average."}, "notes": ["Spin–orbit coupling, which is left out, may change the gap and this spectrum.", "The onsets share the error of HSE06's gap. In our one test on a magnet of a 4d or 5d metal HSE06's gap was about 2 eV wider than the measured one, and in 44 magnetic insulators of 3d metals it missed by 0.7 eV on average.", "The remaining notes are on the crystal's structure and ground state.", "The magnetic orders were compared without spin–orbit coupling, which is strong on Ir, and can change which is lowest.", "r²SCAN can choose the wrong magnetic order, or give one to a crystal that really has none."], "caution": "Some of these results are doubtful; see the notes after them.", "structure": {"cell": {"a": 5.612, "b": 5.895, "c": 6.222, "alpha": 61.91, "beta": 89.61, "gamma": 64.43}, "sites": [["Ag", "2i", 0.2025, 0.5613, 0.6936], ["Ir", "1a", 0, 0, 0], ["Cl", "2i", 0.2379, 0.0374, 0.6871], ["F", "2i", 0.1265, 0.2193, 0.071], ["F", "2i", 0.3127, 0.6373, 0.2519]], "relaxed_in": "r²SCAN", "starting_structure": "a calculated one from the Alexandria database"}, "values": {"refractive_index_at_long_wavelengths": 1.92, "electronic_permittivity": 3.67, "refractive_index_at_589_nm": 1.94, "refractive_index_at_589_nm_by_polarisation": {"at 27° from a": 1.82, "at 39° from b": 1.98, "at 57° from c": 2.04}, "birefringence_at_long_wavelengths": 0.057, "birefringence_at_589_nm": 0.216, "abbe_number": null, "onset_of_direct_absorption_at_1_per_μm_eV": 1.81, "onset_above_band_gap_eV": 0.13, "onset_of_direct_absorption_at_10_per_μm_eV": 4.83, "direct_absorption_at_589_nm_per_μm": 3.4, "efficiency_of_an_ideal_solar_cell_0.5_μm_thick_by_direct_absorption_percent": 22.9}, "ground_state": {"method": "r²SCAN", "program": "dft", "energy_above_hull_meV_per_atom": 0, "magnetic_order": "antiferromagnetic", "kind_of_order_is_decided_in_this_method": false}, "notes_on_the_results": {"notes": ["Every transition is moved up by 1.31 eV, which makes the least direct gap 1.68 eV, as in HSE06. That is also its band gap.", "The transition across r²SCAN's least direct gap is forbidden or nearly so: its Kane energy 2|p|²/m is under 0.01 eV. No transition at that point up to 3.0 eV higher has a mean Kane energy of 1 eV.", "Some polarisation reaches 1 per μm at 1.78 eV, and at 2.19 eV all of them do, a spread of 0.41 eV. The first polarisation lies at 15° from a and the last at 38° from c, 90° apart.", "Up to 9 eV, the mean ε₂, smoothed by 0.1 eV, has peaks of 0.64 at 2.0 eV, 0.75 at 2.9 eV, 2.7 at 6.0 eV and 4.4 at 6.8 eV.", "Light of 589 nm lies above the direct gap, so the index there is the real part of a complex one, which we haven't tested and which can change fast with the wavelength. The mean index doesn't rise from 656 nm to 486, where it is 2.08 and 1.99, so it has no Abbe number.", "Sunlight (AM1.5G) offers 23.2 mA/cm² above the band gap of 1.68 eV, of which a film 500 nm thick on a mirror, with no reflection at its front, absorbs 18.2. With only the radiative loss of a perfect absorber with that gap, a film's efficiency would be 22.9%. That is as uncertain as the absorption near the edge.", "The shift exceeds the gap that it corrects, so the strength of the absorption near the edge is uncertain. Where that absorption is strong, the index is uncertain too, even at long wavelengths. In a magnet one shift for all transitions is crude, and those within an ion's own shell, which colour many such crystals, are missing. If p, d or f levels of Ir form a band edge, spin–orbit coupling mixes them, which can brighten a weak or forbidden transition, though not one that parity forbids, and can shrink the spread between polarisations.", "The remaining notes are on the crystal's structure and ground state.", "The crystal's relaxation began in space group C2/m with 9 atoms in the primitive cell, and didn't keep that symmetry.", "The magnetic order is undecided, since the lowest states are too close to rank with confidence.", "Without a U, the gap in r²SCAN of a compound with moments on an open d shell can be several times too narrow."]}, "run_times": {"this_property": ["HSE06 single point with band energies (18 atoms, 24 k-points, bands at 5 k-points, spin-polarised): 1.9 min on 16 vCPUs (Intel Xeon).", "r²SCAN single point with independent-particle optics (18 atoms, 120 k-points, 30-point k-mesh for the optics, 171 bands, k·p interpolation between the k-points, spin-polarised): 94 s on 16 vCPUs (Intel Xeon).", "r²SCAN single point with independent-particle optics (18 atoms, 120 k-points, 1 k-point for the optics, 32 empty bands, spin-polarised): 1.9 min on 16 vCPUs (Intel Xeon).", "Together these used 85 vCPU-minutes."]}}